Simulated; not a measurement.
{"formula": "MnTaTe4", "space_group": "P-3m1", "property": "optical response and colour of a metal", "method": {"name": "r²SCAN+rVV10", "program": "dft", "known_error": "In our tests on 21 metals, its reflectance near 633 nm missed the measured one by 4 percentage points in the median, but by 19 to 28 in copper, TiN and AuAl₂, and in an earlier test by 38 in VN."}, "notes": ["The spectrum is that of independent particles, without local fields or spin–orbit coupling. The free electrons' damping isn't calculated, but taken as 0.1 eV. The transitions between bands are smeared by 0.1 eV, and their lifetimes, which would smooth peaks and dips, are left out.", "A reflectance is a flat surface's at normal incidence, and the colour is that of its mirror reflection in daylight. They and ε are means over polarisations. The film is free-standing and has that mean ε, and the sunlight is AM1.5G. The sphere is far smaller than the wavelength, and a value for a range is a mean over photon energy.", "These are the figures of the magnetic order that is given, and can change much with that order. The plasma energy and colour can be far off if the moments are false. Local fields would change ε most for light polarised perpendicular to its layers.", "The lowest plasmon is taken as the first energy at which ε₁ rises through zero with an ε₂ under 2, or under 5 if that zero is sharp. The strongest peak of energy loss can lie far higher. Over 8 eV ε₁ often grazes zero, so the plasmon can be many eV wide, and another zero could have counted. Its energy hasn't been tested against measurement.", "The remaining notes are on the crystal's structure and ground state.", "r²SCAN+rVV10 can give a metal moments that are too large, or that the real one lacks, and can choose the wrong order."], "caution": "The crystal's structure or ground state is in some doubt; see the notes after the results.", "structure": {"cell": {"a": 3.751, "c": 13.455}, "sites": [["Mn", "1a", 0, 0, 0], ["Ta", "1b", 0, 0, 0.5], ["Te", "2d", "1/3", "2/3", 0.1187], ["Te", "2d", "1/3", "2/3", 0.6319]], "relaxed_in": "r²SCAN+rVV10", "starting_structure": "a calculated one, made by putting other elements into a structure from the Materials Project or the Crystallography Open Database and relaxing it with the learned potential PET-OMat"}, "values": {"unscreened_plasma_energy_of_free_electrons_eV": 3.04, "least_unscreened_plasma_energy_over_polarisations_eV": 1.12, "polarisation_of_plasmon_and_onset": "across c", "lowest_plasmon_eV": 17.87, "interband_onset_eV": null, "reflectance_percent": {"450 nm": 33, "550 nm": 42, "633 nm": 41, "650 nm": 42}, "permittivity_at_633_nm": {"ε1": 3.0, "ε2": 9.5}, "interband_ε2": {"0.5 eV": 54, "0.75 eV": 27, "1 eV": 15, "1.25 eV": 13, "1.5 eV": 12, "2 eV": 9.6, "3 eV": 7.8, "5 eV": 8.6}, "colour_CIELAB": {"L*": 69, "a*": -2, "b*": 9, "C*": 9}, "sunlight_absorbed_by_an_opaque_piece_percent": 53, "daylight_through_a_10_nm_film_percent": 42, "width_of_hyperbolic_range_eV": 0.0, "absorption_of_a_small_sphere_in_water_um2_per_um3": {"400 to 700 nm": 19, "700 to 1350 nm": 8.0}, "mean_interband_ε2_from_800_to_2500_nm": 21}, "ground_state": {"method": "r²SCAN+rVV10", "program": "dft", "energy_above_hull_meV_per_atom": 36, "magnetic_order": "ferromagnetic", "kind_of_order_is_decided_in_this_method": false}, "notes_on_the_results": {"notes": ["The free electrons' plasma energy is 3.04 eV (3.6 across c and 1.1 along c). The plasmon is given for light polarised across c, where the crystal conducts best. That polarisation's ε₁ first rises through zero at 2.00 eV, but with an ε₂ of 10 that is too damped to count as a plasmon. The lowest zero that is sharp, or has little loss, is the plasmon at 17.87 eV.", "Up to 8 eV, the mean ε₂ of the transitions between bands has a local peak of 9.5 at 4.5 eV. For light polarised across c, the ε₂ of the transitions between bands is already over 1 at 0.3 eV, the lowest energy that is looked at, so no onset is given. A clear window, in which it stays under 1 just above the plasmon, is looked for only where the plasmon lies under 5 eV.", "At 633 nm, by axis, ε is −0.51 + 10i across c and 10 + 8.5i along c. Depending on the polarisation, it reflects 43% across c and 35% along c, a contrast of 8 points.", "The absorption of a small sphere of it in water has no strong, clear peak between 0.5 and 5 eV, but rises to 47 μm² per μm³ by 5 eV. The sphere's plasmon needs ε₁ near −3.5 and a small ε₂.", "From 0.3 eV, the lowest energy that is looked at, to 1.99 eV, ε₁ is negative for one polarisation and positive for another, and that is the widest of several such stretches. But to count as hyperbolic it has to be larger in size than ε₂ in both, and no such range is 0.05 eV wide. Within that stretch it comes nearest at 0.97 eV, where ε is −18 + 21i across c and 7.1 + 8.5i along c.", "The remaining notes are on the crystal's structure and ground state.", "The magnetic order is undecided, since the lowest states are too close to rank with confidence."]}, "run_times": {"this_property": ["r²SCAN+rVV10 single point with independent-particle optics (6 atoms, 676 k-points, 104 bands, k·p interpolation between the k-points, spin-polarised): 40 s on 16 vCPUs (AMD EPYC)."]}}